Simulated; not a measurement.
{"title": "A matched pair for the selective deposition of Al₂O₃: AlMe₂(OiPr), with no inhibitor, on Cu(111) and on SiO₂", "precursor": "AlMe₂(OiPr) [isopropoxodimethylaluminium]", "series": ["Selective deposition: AlMe₂(OiPr) [isopropoxodimethylaluminium], with no inhibitor, on two surfaces. The first is each member in turn, and the second is amorphous SiO₂ with 4.1 OH per nm²", "Selective deposition: each precursor, with no inhibitor, on two surfaces. The first is bare Cu(111), and the second is amorphous SiO₂ with 4.1 OH per nm²", "Selective deposition: AlMe₂(OiPr) [isopropoxodimethylaluminium], with no inhibitor, on two surfaces. The first is bare Cu(111), and the second is each member in turn"], "method": "Plane-wave PAW DFT, on periodic slabs. Learned potentials quenched any glass and proposed the poses and paths, and r²SCAN+rVV10 refined the lowest, so it gives the structures, bond lengths and charges. The other functionals' energies are single points on those structures, with hybrids only where the slab has a gap. A lower pose or path may exist, and only a few sorts of first reaction were searched.", "known_errors": "Such calculations failed our test of whether they predict a measured selectivity. A kinetic rule, which we fixed beforehand, turned their energies into a call of growth on one surface, on the other, or with no selectivity. It was right for 22 of 50 published cases (44%), where always saying “no selectivity” is right for 25. Of the 25 selective cases it got 6 and had 3 backwards, and it called 9 of the other 25 selective. Where all the functionals agreed it was right for 19 of 38. On 24 further cases it got 11, as does that same guess. This tests the slabs, the energies and that rule together, and says nothing of any one energy's accuracy. The simpler comparisons of rates that are given here weren't tested themselves, and neither they nor the methods' agreement should be read as a forecast of whether or where a film grows. Each surface is one small, ideal patch, which is taken to stay as it is. A rate is that of the most reactive site that was found, however scarce, so a face with few such sites can seem as reactive as one with many. Steps, grain boundaries, dirt, later reactions, the precursor's decomposition in the gas and the growth of nuclei are left out, so a ratio of first steps' rates isn't a film's selectivity. This method's transition states missed our check against measurements: r²SCAN+rVV10 put 18 of 19, mostly of small molecules on silicon and metals, lower against the gas than experiments do, and was off by 0.38 eV on average (76% of their mean size, or 3.7 decades in a rate at 250 °C), and rev-vdW-DF2 by 0.30 eV (59%). A second check judged r²SCAN+rVV10's mean errors by pass marks that we fixed beforehand. Its measurements are mostly of small molecules, and its desorptions mostly of weakly bound ones, near 200 K. The 55 free-energy barriers to desorption from metals were 22% off, mostly too high, which passes, but is no better than guessing one value for all (rev-vdW-DF2 was 30% off, mostly too low, and misses). Without Au and Ag r²SCAN+rVV10's error is 32%, which would miss. The 31 on bare oxides and graphite were 18% off, which passes (rev-vdW-DF2 was 29% off, and misses). The 20 prefactors of desorption were 1.5 decades off, mostly too high, which only just passes, but is no better than guessing one value for all. The 16 free-energy barriers to a first reaction on metals were 26% off, mostly too low, which misses (rev-vdW-DF2 was 26% off, mostly too low, and misses). The 14 free-energy barriers to a layer's decomposition on metals were 51% off, mostly too high, which misses, and is no better than guessing one value for all (rev-vdW-DF2 was 50% off, and misses). The worst was four times too high, in a perfect layer that left its fragments no free site, and 3 more layers gave no value. The 10 chances that a precursor reacts at a collision were 4.2 decades off, too high in 8, which misses, and is no better than guessing one value for all (rev-vdW-DF2 was 4.0 decades off, too high in 8, and misses). About half of those references are our estimates from the dose that saturates a face, whereas the calculation is for its best site. The 12 chances that H₂ or CH₄ reacts at a collision with a metal were 1.6 decades off, too high in 12, which passes (rev-vdW-DF2 was 1.0 decades off, too high in 10, and passes). The 43 full layers' densities were 27% off, which misses. On metals the outcome was right for 42 of 43 molecules that react on heating, and 18 of 27 that leave whole, which misses. Another 5 of its slowest cases hadn't ended. No rate was checked for a precursor of Mo, Ru or Hf, on a native oxide, or for any precursor on a layer. The SiO₂ slab isn't in its lowest form. The values here count from the slab as it was prepared, unless they say otherwise.", "definitions": "Energies are electronic ones, in eV, with no zero-point term. A binding energy, a top and a reaction energy count from the surface and the molecule apart, and are negative where they lie lower. A reaction's top is its highest saddle, or what stands in for one, and its products may lie higher still. Its barrier is that top above the whole molecule's bound state, as it's given. No barrier was searched between that state and the gas or a path's start, so the desorption barrier is taken as the binding's size. A reaction's values are those of the site where its path was followed, and its product may lie lower at another. A table of the fastest reaction's rates takes each method's own fastest at each temperature. A star marks what is bound to the surface, and ·H a molecule or ligand that has taken up a hydrogen.", "rates": {"about": "Rates are by transition-state theory, from each named method's energies on r²SCAN+rVV10's structures, with a value for each temperature. The spread is the range of the methods' logarithms. rev-vdW-DF2 and optB88-vdW are close kin, so their agreement shows little. Gases are ideal, with their translation, rigid rotation, symmetry number and spin. Calculated vibrations are r²SCAN+rVV10's harmonic ones, of the whole molecule and of the surface's light atoms that it engages. A small imaginary one counts as real, and any under 50 cm⁻¹ is raised to that. Estimated vibrations come from a rule of ours, which turns a gas's rigid motions into soft vibrations and is fitted to calculated ones, so their prefactors are only typical ones. On 919 calculated states, most of them outside that fit, it misses the free energy's thermal part by 12% on average (about 13-fold in a rate at 280 °C), and by far more with bulky ligands, so it's shifted to match a like calculated state where there is one. Every site is taken to cover 0.2 nm², to match the calculated one, to ignore its neighbours and to trap each molecule that strikes it while it's empty. Desorption follows from that by detailed balance. “At once” marks a constant over kT/h, about 10¹³ s⁻¹, where this theory fails and no spread is given. A reaction's rate is how fast an unreacted site is converted for good, if that were its only reaction. A product can fall back until its by-product leaves, or until a further step uses it up, which is assumed to take a second. Only the time that a site spends unreacted is counted, so a rate can exceed that step's. A reaction with no barrier, whose product lies below the bound molecule, is taken straight from the gas, with no wait as that molecule, so its rate is an upper limit. An H atom that splits off an arriving molecule on a metal is assumed not to return. The rate includes the wait for a molecule, so it can't exceed the collisions, and methods that all reach that limit may still differ on the barrier. Tunnelling, other conformers and a weakly bound molecule's free gliding are left out, so the spread isn't the whole error. These are single steps on an ideal face, and not rates of growth.", "celsius": [150, 250, 350], "pressures_Pa": {"precursor": 10}}, "surfaces": {"Cu(111)": {"is": "bare Cu(111)", "work_function_eV": {"r²SCAN+rVV10": 4.93}}, "SiO₂": {"is": "amorphous SiO₂ with 4.1 OH per nm²", "note": "This is one patch of 1.5 nm² of one glass, whose sites differ from each other and from other patches'. It has strained small rings, and hollows about 5 Å deep.", "its_form_here": "These are the values of another form of the surface, 0.02 eV below the prepared one in r²SCAN+rVV10, to which it relaxed once a molecule was taken off.", "slab's_band_edges_from_the_vacuum_eV": {"r²SCAN+rVV10": {"highest_filled": -7.92, "lowest_empty": -1.73}, "HSE06-D3(BJ)": {"highest_filled": -8.86, "lowest_empty": -1.55}}}}, "precursor_on_the_clean_surfaces": {"Cu(111)": {"cell": "0.88 nm², 64 atoms before the gas, 4×4 k-points and 540 eV", "whole_molecule": {"held_by": "1 bond between its O and the face's Cu and 3 bonds between its Al and the face's Cu", "shortest_distances_Å": {"its O to the face's Cu": 2.02, "its Al to the face's Cu": 2.65}, "its_most_stretched_bond": "Al–O, by 6%", "bader_charge_of_the_bound_molecule_e": 0.03, "binding_energy_eV": {"r²SCAN+rVV10": -1.56, "rev-vdW-DF2": -1.14, "optB88-vdW": -1.29, "spread": "0.42 eV (27%)"}, "vibrations": "calculated", "desorption": {"log10_prefactor_per_second_at_250_C": 18.3, "log10_rate_constant_per_second": {"r²SCAN+rVV10": [0.4, 3.8, 6.1], "rev-vdW-DF2": [5.3, 7.8, 9.5], "optB88-vdW": [3.6, 6.4, 8.3], "spread": [4.9, 4.0, 3.4]}}}, "fastest_reaction_by_r²SCAN+rVV10_at_250_C": {"equation": "AlMe₂(OiPr) → C₅H₁₂AlO* + H*, by C–H scission", "doubts": ["Some of these results are doubtful; see the notes after them."], "sort": "scission of one of its C–H bonds", "lengths_at_its_top_Å": {"C–H, parting": 1.71}, "bader_charge_of_the_gas's_atoms_at_its_end_e": 0.25, "barrier_eV": {"r²SCAN+rVV10": 0.81, "rev-vdW-DF2": 0.79, "optB88-vdW": 0.86, "spread": "0.07 eV (9%)"}, "reaction_energy_eV": {"r²SCAN+rVV10": -0.97, "rev-vdW-DF2": -0.57, "optB88-vdW": -0.64, "spread": "0.40 eV (41%)"}, "vibrations": "calculated", "log10_prefactor_per_second_at_250_C": 12.8, "notes_on_the_results": {"doubts": ["By r²SCAN+rVV10 at 250 °C its H could return within a second, so its rate holds only if that H is carried off."]}}, "log10_rate_of_the_fastest_reaction_per_site_per_second": {"r²SCAN+rVV10": [4.3, 4.3, 4.3], "rev-vdW-DF2": [3.9, 3.1, 2.4], "optB88-vdW": [4.0, 3.7, 3.0], "spread": [0.4, 1.2, 1.9]}, "other_reactions": [{"equation": "AlMe₂(OiPr) → AlMe(OiPr)* + Me*", "r²SCAN+rVV10": {"reaction_energy_eV": -1.48}, "notes_on_the_results": {"doubts": ["At 250 °C its product mostly falls back."]}}, {"equation": "AlMe₂(OiPr) → AlMe₂* + OiPr*", "r²SCAN+rVV10": {"reaction_energy_eV": -0.96}, "notes_on_the_results": {"doubts": ["At 250 °C its product mostly falls back."]}}]}, "SiO₂": {"cell": "1.45 nm², 101 atoms before the gas, 1×1 k-points and 540 eV", "whole_molecule": {"held_by": "1 bond between its Al and the face's O and 1 hydrogen bond between its O and the face's H", "shortest_distances_Å": {"its Al to the face's O": 1.99, "its O to the face's H": 1.37}, "its_most_stretched_bond": "Al–O, by 5%", "bader_charge_of_the_bound_molecule_e": 0.12, "binding_energy_eV": {"r²SCAN+rVV10": -1.82, "rev-vdW-DF2": -1.62, "optB88-vdW": -1.93, "HSE06-D3(BJ)": -1.81, "ωB97M-V": -1.75, "spread": "0.31 eV (17%)"}, "vibrations": "calculated", "desorption": {"log10_prefactor_per_second_at_250_C": 20.6, "log10_rate_constant_per_second": {"r²SCAN+rVV10": [-0.5, 3.6, 6.3], "rev-vdW-DF2": [2.0, 5.5, 7.9], "optB88-vdW": [-1.8, 2.5, 5.4], "HSE06-D3(BJ)": [-0.4, 3.6, 6.3], "ωB97M-V": [0.4, 4.2, 6.9], "spread": [3.8, 3.0, 2.5]}}}, "fastest_reaction_by_r²SCAN+rVV10_at_250_C": {"equation": "O–H* + AlMe₂(OiPr) → O–AlMe₂* + iPrOH", "doubts": ["Some of these results are doubtful; see the notes after them."], "sort": "exchange of its OiPr with the face's O–H", "reaction_energy_with_the_by_product_in_the_gas_eV": {"r²SCAN+rVV10": -1.16, "rev-vdW-DF2": -0.99, "optB88-vdW": -1.08, "HSE06-D3(BJ)": -1.17, "ωB97M-V": -1.14, "spread": "0.18 eV (16%)"}, "desorption_barrier_of_the_by_product_eV": {"r²SCAN+rVV10": 0.92, "rev-vdW-DF2": 0.85, "optB88-vdW": 0.93, "HSE06-D3(BJ)": 0.87, "ωB97M-V": 0.87, "spread": "0.08 eV (9%)"}, "vibrations": "calculated", "notes_on_the_results": {"doubts": ["No barrier was found on the path to its product, so its rate is an upper limit."]}}, "log10_rate_of_the_fastest_reaction_per_site_per_second": {"r²SCAN+rVV10": [4.4, 4.3, 4.3], "rev-vdW-DF2": [4.4, 4.3, 4.3], "optB88-vdW": [4.4, 4.3, 4.3], "HSE06-D3(BJ)": [4.4, 4.3, 4.3], "ωB97M-V": [4.4, 4.3, 4.3], "spread": [0.0, 0.0, 0.0]}, "other_reactions": [{"equation": "O–H* + AlMe₂(OiPr) → O–AlMe(OiPr)* + CH₄", "r²SCAN+rVV10": {"reaction_energy_with_the_by_product_in_the_gas_eV": -3.22}}, {"equation": "AlMe₂(OiPr) → AlC₄H₁₀O* + CH₃*", "r²SCAN+rVV10": {"reaction_energy_eV": -2.13}}]}}, "comparison": {"about": "These are calculated steps on ideal slabs, and no forecast of whether or where a film grows, even where the methods agree. A rule that we built on such steps called 22 of 50 published cases of selective deposition rightly (44%), where always saying “no selectivity” gets 25. What follows comes from the same states as the rates above. The precursor's uptake is how often an empty site gains it for at least a second. Where the bound molecule stays that long, every collision is assumed to count, less any that a calculated saddle before that state turns back. Otherwise it's the collisions times the chance of its likeliest reaction that leaves its central atom there. It has a range where a product can fall back or carry that atom off, or where the whole molecule, if it ignored its neighbours, would fill most sites but leaves within a second, as the further step that uses that state up takes a second or no time. Where r²SCAN+rVV10 has a by-product leave within that second, its calculated exit is the further step, and gives no range.", "log10_of_the_precursor's_uptake_on_Cu(111)_over_that_on_SiO₂": {"r²SCAN+rVV10": [0.0, 0.0, 0.0], "rev-vdW-DF2": [-0.4, "-1.3 to -0.1", "-1.9 to -0.4"], "optB88-vdW": [-0.1, -0.6, "-1.3 to -0.2"], "spread": [0.4, 1.3, 1.9]}, "at_250_C": "By r²SCAN+rVV10, on Cu(111) the precursor is taken up by reacting (AlMe₂(OiPr) → C₅H₁₂AlO* + H*, by C–H scission), at about 10^4 s⁻¹. On Cu(111) that holds only if the H that it loses doesn't return. On SiO₂ the precursor is taken up by reacting (O–H* + AlMe₂(OiPr) → O–AlMe₂* + iPrOH), at about 10^4 s⁻¹. On SiO₂ DFT didn't search for a barrier on the way to that path's start, so the rate may be too high. Its calculated uptake is within tenfold on the two by r²SCAN+rVV10 and optB88-vdW, but left undecided between the two by rev-vdW-DF2. It's over 1 s⁻¹ on both by all 3 methods."}, "run_times": {"about": "Measured hours of all the calculations that this pair draws on, most of which other records share. A card is a GPU.", "programs": ["dft", "dft", "PET-MAD-S 1.6.0", "simple-dftd3 1.7"], "r²SCAN+rVV10": {"core_hours": 455.42}, "rev-vdW-DF2": {"core_hours": 53.06}, "optB88-vdW": {"core_hours": 53.15}, "HSE06-D3(BJ)": {"core_hours": 10.38, "card_hours": 0.03}, "ωB97M-V": {"core_hours": 27.28, "card_hours": 0.06}, "searches, and other runs": {"core_hours": 169.97, "card_hours": 0.08}}}